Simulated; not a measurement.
{"formula": "Sc2Fe3Si", "space_group": "P6_3/mmc", "property": "vacancy", "of": {"defect": "Fe vacancy", "charge": 0}, "method": {"name": "r²SCAN supercell, relaxed in a fixed cell", "program": "dft", "known_error": "In 25 pure metals the vacancy's energy was 0.3 eV from the measured one on average and up to 1.1 eV off; no alloy or metallic compound was checked, and of magnetic compounds only two oxides, whose O vacancies were 0.3 and 0.9 eV too high."}, "notes": ["It is in an antiferromagnetic supercell of 48 atoms that repeats every 9.5 Å.", "In the compound the chemical potential of Fe is at most its element's, and wherever it is lower, the vacancy costs less by as much.", "The remaining notes are on the crystal's structure and ground state.", "r²SCAN can give a metal moments that are too large, or that the real one lacks, and can choose the wrong order."], "structure": {"cell": {"a": 4.994, "c": 8.051}, "sites": [["Sc", "4f", "1/3", "2/3", 0.0607], ["Fe", "6h", 0.8297, 0.6594, 0.25], ["Si", "2a", 0, 0, 0]], "relaxed_in": "r²SCAN", "starting_structure": "a calculated one from the Materials Project"}, "values": {"formation_energy_with_its_atom_put_in_its_element_eV": 2.51, "the_same_with_no_atom_moved_eV": 2.61, "element_as": "ferromagnetic bcc Fe (space group Im-3m)", "change_of_net_moment_muB": 1.5}, "ground_state": {"method": "r²SCAN", "program": "dft", "energy_above_hull_meV_per_atom": 0, "magnetic_order": "antiferromagnetic"}, "notes_on_the_results": {"notes": ["Relaxing moves the nearest atoms: 4 Fe by between 0.02 Å inwards and 0.08 Å outwards; 2 Si by 0.07 Å outwards; 6 Sc by 0.02 Å outwards.", "A learned potential (PET-OMat) gave DFT its first guess, and found no other low minimum by pushing the atoms around this vacancy."]}, "run_times": {"this_property": ["The learned potential PET-OMat, relaxations of a supercell with a vacancy (47 atoms, 1 defect position): 22 s on 16 vCPUs (AMD EPYC).", "r²SCAN relaxation in a fixed cell, 2 runs (3×3×3 k-mesh, spin-polarised): 71 s (48 atoms, 4 steps) and 1.8 min (47 atoms, 5 steps) on 16 vCPUs (AMD EPYC).", "r²SCAN single point, 3 runs (spin-polarised): from 34 s (12 atoms, 864 k-points) to 6.4 min (47 atoms, 6×6×6 k-mesh) on 16 vCPUs (AMD EPYC), summing to 8.3 min.", "r²SCAN single point (12 atoms, 108 k-points, spin-polarised): 25 s on 4 vCPUs (AMD EPYC).", "Together these used 3.1 vCPU-hours.", "Its runs, timed or not, include those on the perfect crystal, but not any shared ones behind its element's energy."]}}